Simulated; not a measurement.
{"formula": "GaAlTeO6", "space_group": "P4_2nm", "property": "orbital make-up of the electronic states", "method": {"name": "r²SCAN, with Löwdin's projections of the states", "program": "our DFT code", "known_error": "In our tests on 61 crystals, our DFT code and VASP agreed within 0.05 eV on a centre and 1 point on a share nine times in ten, but another choice of orbitals often changes a share by 10 to 60% of itself, and typically moves a centre by 0.1 eV, or by 0.3 for an early metal's d and 0.7 for a metal's p."}, "notes": ["Our DFT code projects the states on free atoms' orbitals, made orthogonal by Löwdin's method, and our own script averages over energy, so counts and shares are approximate.", "A shell's centre is the mean energy of the middle 80% of its filled states, over all its element's atoms, and its marks are the means around their 10% and 90% points. Its count includes its share of the bonds, so a formally empty shell has one too.", "What a shell has below the lowest energy that is counted, as in the 2s bands of N, O and F, is left out, so its count can be short.", "Energies are from the valence-band top, and states are counted down to −12 eV, or −17 for Ga 4s and Te 5s. A shell may have gaps between its marks, so its centre is a mean and needn't be a level. Weight in a distant band can pull a mark far out, and the centre too.", "The shares of the highest filled and the lowest empty state are means over any states that are degenerate with them. Those within 0.3 eV can differ, since a flatter band nearby can outweigh that state.", "The rest of the states lies in shells that aren't named, such as most elements' outer s, or in no orbital, as between the atoms.", "These states are calculated without spin–orbit coupling, which would split Te 5p.", "The remaining notes are on the crystal's structure and ground state.", "The gap in r²SCAN is typically 20 to 30% too narrow, by our tests."], "values": {"filled_shells": {"Ga 4s": {"electrons_per_atom": 0.5, "centre_eV": -6.57, "lower_mark_eV": -8.6, "upper_mark_eV": -4.1}, "Ga 4p": {"electrons_per_atom": 0.7, "centre_eV": -4.47, "lower_mark_eV": -7.0, "upper_mark_eV": -2.5}, "Al 3p": {"electrons_per_atom": 0.7, "centre_eV": -4.52, "lower_mark_eV": -7.3, "upper_mark_eV": -2.5}, "Te 5s": {"electrons_per_atom": 0.7, "centre_eV": -10.24, "lower_mark_eV": -11.2, "upper_mark_eV": -8.2}, "Te 5p": {"electrons_per_atom": 1.3, "centre_eV": -6.04, "lower_mark_eV": -7.4, "upper_mark_eV": -3.8}, "O 2p": {"electrons_per_atom": 5.0, "centre_eV": -3.12, "lower_mark_eV": -6.7, "upper_mark_eV": -1.0}}, "shares_within_0.3_eV_of_the_valence_band_top_percent": {"O 2p": 99, "the rest": 1}, "shares_within_0.3_eV_of_the_conduction_band_bottom_percent": {"Te 5s": 29, "O 2p": 27, "Ga 4s": 12, "Ga 4p": 1, "the rest": 31}, "shares_of_the_highest_filled_state_percent": {"O 2p": 100}, "shares_of_the_lowest_empty_state_percent": {"Te 5s": 29, "O 2p": 23, "Ga 4s": 13, "the rest": 35}}, "structure": {"cell": {"a": 4.506, "c": 8.854}, "sites": [["Ga", "2a", 0, 0, 0], ["Al", "2a", 0, 0, 0.3303], ["Te", "2a", 0, 0, 0.6654], ["O", "4c", 0.1907, 0.1907, 0.4973], ["O", "4c", 0.1965, 0.1965, 0.1697], ["O", "4c", 0.1988, 0.1988, 0.8283]], "relaxed_in": "r²SCAN", "starting_structure": "a calculated one from the Alexandria database"}, "ground_state": {"method": "r²SCAN", "program": "our DFT code", "energy_above_hull_meV_per_atom": 3, "magnetic_order": "none"}, "run_times": {"this_property": ["Our DFT code, r²SCAN single point with density of states (18 atoms, 108 k-points, 1,008-point k-mesh for the density of states): 21 s on 16 vCPUs (AMD EPYC)."]}}